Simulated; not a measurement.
{"formula": "La2AgZn4Ga3", "space_group": "P-4m2", "property": "Bader charges", "method": {"name": "r²SCAN, with Bader's analysis of the density", "program": "our DFT code", "known_error": "In our tests on over 100 crystals, our DFT code's and VASP's mean charges of an element differed by 0.01 e in the median, and by about 0.3 e at most, in perchlorates, where our DFT code's match a calculation with all the electrons."}, "notes": ["Sites are numbered by element in the order of the structure's list, and are given only where an element's atoms differ by 0.05 e or more.", "A Bader charge is not an oxidation state: in a salt it's usually smaller, and in an alloy it also counts how the atoms share the space.", "Our own script averages the atoms' charges, and gives any maximum of the density on a bond between two like atoms of a non-metal or metalloid to those atoms.", "Electrons between the atoms, as in an electride, count as an atom's unless the density has a maximum there."], "values": {"mean_charges_e": {"La": 1.5, "Ag": -0.57, "Zn": -0.24, "Ga": -0.49}, "charges_of_unlike_sites_e": {"Zn1": -0.22, "Zn2": -0.21, "Zn3": -0.26, "Ga1": -0.3, "Ga2": -0.58}, "mean_basin_volumes_Å3": {"La": 23.1, "Ag": 21.6, "Zn": 17.4, "Ga": 20.3}}, "structure": {"cell": {"a": 4.335, "c": 10.551}, "sites": [["La", "2g", 0, 0.5, 0.2563], ["Ag", "1a", 0, 0, 0], ["Zn", "1c", 0.5, 0.5, 0.5], ["Zn", "1d", 0, 0, 0.5], ["Zn", "2g", 0, 0.5, 0.8662], ["Ga", "1b", 0.5, 0.5, 0], ["Ga", "2g", 0, 0.5, 0.6319]], "relaxed_in": "r²SCAN", "starting_structure": "a calculated one from the Alexandria database"}, "ground_state": {"method": "r²SCAN", "program": "our DFT code", "energy_above_hull_meV_per_atom": 18, "magnetic_order": "none"}, "run_times": {"this_property": ["Our DFT code, r²SCAN single point with Bader charges (10 atoms, 432 k-points): 55 s on 4 vCPUs (AMD EPYC)."]}}